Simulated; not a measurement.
{"formula": "CaTiO3", "space_group": "Cmcm", "property": "Raman spectrum", "method": {"name": "harmonic modes at Γ, from force constants, Born charges and Raman tensors by perturbation theory in r²SCAN, with Placzek's formula for a powder's areas at 532 nm and 300 K, off resonance", "program": "The DFT code, with our own scripts for the modes, their symmetries and their areas", "known_error": "In our tests on 40 insulators, half of 110 measured Raman lines were met within 1.4%, and nine in ten within 7%; none of those crystals had an imaginary mode at Γ."}, "notes": ["Strongest means of largest area. Widths aren't calculated, and a narrow line may stand taller.", "A mode whose frequency is imaginary or zero has no Raman strength.", "Only a few kinds of bond are examined in naming a mode's motion, so it may also stretch others.", "A negative frequency is an imaginary one.", "The remaining notes are on the crystal's structure and ground state.", "A real form can lie above another if it is made at high pressure or temperature. DFT can also misrank two forms, as r²SCAN puts rutile above anatase, and hcp Co above bcc.", "The gap in r²SCAN is typically 20 to 30% too narrow, by our tests."], "caution": "Some of these results are doubtful; see the notes after them.", "structure": {"cell": {"a": 7.599, "b": 7.675, "c": 7.668}, "sites": [["Ca", "4c", 0, 0.0097, 0.25], ["Ca", "4c", 0, 0.5148, 0.25], ["Ti", "8d", 0.25, 0.25, 0], ["O", "8e", 0.2052, 0, 0], ["O", "8f", 0, 0.2919, 0.0438], ["O", "8g", 0.2048, 0.745, 0.25]], "relaxed_in": "r²SCAN", "starting_structure": "a calculated one from the Materials Project"}, "values": {"lines_allowed_by_symmetry": 24, "strongest_line_cm-1": null, "strongest_line_percent_of_area": null, "strongest_line_efficiency_1e-9_per_cm_per_sr": null, "total_efficiency_1e-9_per_cm_per_sr": null, "lines": [{"frequency_cm-1": -118, "symmetry": "B1g", "area_percent_of_strongest": null, "kinetic_energy_and_motion": "O 79%, Ca 21%"}, {"frequency_cm-1": 127, "symmetry": "Ag", "area_percent_of_strongest": null, "kinetic_energy_and_motion": "Ca 64%, O 36%"}, {"frequency_cm-1": 136, "symmetry": "Ag", "area_percent_of_strongest": null, "kinetic_energy_and_motion": "O 58%, Ca 42%"}, {"frequency_cm-1": 165, "symmetry": "B3g", "area_percent_of_strongest": null, "kinetic_energy_and_motion": "O 81%, Ca 19%"}, {"frequency_cm-1": 186, "symmetry": "B1g", "area_percent_of_strongest": null, "kinetic_energy_and_motion": "Ca 83%, O 17%"}, {"frequency_cm-1": 191, "symmetry": "B1g", "area_percent_of_strongest": null, "kinetic_energy_and_motion": "Ca 93%"}, {"frequency_cm-1": 192, "symmetry": "B3g", "area_percent_of_strongest": null, "kinetic_energy_and_motion": "Ca 79%, O 21%"}, {"frequency_cm-1": 231, "symmetry": "Ag", "area_percent_of_strongest": null, "kinetic_energy_and_motion": "Ca 78%, O 22%"}, {"frequency_cm-1": 246, "symmetry": "B3g", "area_percent_of_strongest": null, "kinetic_energy_and_motion": "Ca 89%"}, {"frequency_cm-1": 292, "symmetry": "Ag", "area_percent_of_strongest": null, "kinetic_energy_and_motion": "O 91%"}, {"frequency_cm-1": 339, "symmetry": "B2g", "area_percent_of_strongest": null, "kinetic_energy_and_motion": "O 100%"}, {"frequency_cm-1": 342, "symmetry": "B1g", "area_percent_of_strongest": null, "kinetic_energy_and_motion": "O 97%"}, {"frequency_cm-1": 343, "symmetry": "Ag", "area_percent_of_strongest": null, "kinetic_energy_and_motion": "O 93%"}, {"frequency_cm-1": 359, "symmetry": "B3g", "area_percent_of_strongest": null, "kinetic_energy_and_motion": "O 89%"}, {"frequency_cm-1": 459, "symmetry": "B1g", "area_percent_of_strongest": null, "kinetic_energy_and_motion": "O 99%"}, {"frequency_cm-1": 461, "symmetry": "Ag", "area_percent_of_strongest": null, "kinetic_energy_and_motion": "O 99%"}, {"frequency_cm-1": 465, "symmetry": "B3g", "area_percent_of_strongest": null, "kinetic_energy_and_motion": "O 100%"}, {"frequency_cm-1": 496, "symmetry": "Ag", "area_percent_of_strongest": null, "kinetic_energy_and_motion": "O 99%"}, {"frequency_cm-1": 506, "symmetry": "B2g", "area_percent_of_strongest": null, "kinetic_energy_and_motion": "O 100%; stretches Ti–O"}, {"frequency_cm-1": 511, "symmetry": "B2g", "area_percent_of_strongest": null, "kinetic_energy_and_motion": "O 100%; stretches Ti–O"}, {"frequency_cm-1": 527, "symmetry": "B1g", "area_percent_of_strongest": null, "kinetic_energy_and_motion": "O 100%; stretches Ti–O"}, {"frequency_cm-1": 768, "symmetry": "B3g", "area_percent_of_strongest": null, "kinetic_energy_and_motion": "O 98%; stretches Ti–O"}, {"frequency_cm-1": 794, "symmetry": "B1g", "area_percent_of_strongest": null, "kinetic_energy_and_motion": "O 100%; stretches Ti–O"}, {"frequency_cm-1": 831, "symmetry": "B2g", "area_percent_of_strongest": null, "kinetic_energy_and_motion": "O 100%; stretches Ti–O"}], "optical_modes_by_where_symmetry_allows_them": {"Raman": "7Ag + 7B1g + 4B2g + 6B3g", "infrared": "9B1u + 10B2u + 8B3u", "neither Raman nor infrared": "6Au"}, "mean_electronic_permittivity": 5.64}, "measured": ["Measured on CaTiO3 (Pnma): electronic permittivity 6 (from n squared).", "Measured on CaTiO3 (Pnma): electronic permittivity 5.7 (single crystal, infrared reflectivity fit)."], "ground_state": {"method": "r²SCAN", "program": "dft", "energy_above_hull_meV_per_atom": 12, "magnetic_order": "none"}, "notes_on_the_results": {"notes": ["By the unsettled areas, the line of largest area above 50 cm⁻¹, at 511 cm⁻¹ and of symmetry B2g, has an efficiency of 58.6 × 10⁻⁹ per cm and steradian, and 14% of the area of all the lines above 50 cm⁻¹. Together, they have 425 × 10⁻⁹ per cm and steradian.", "The line at 231 cm⁻¹ is 100% as strong as the strongest, so a small error could make them change places.", "No strongest line or area counts as a value, since the structure is unstable as calculated.", "In the vibration at 511 cm⁻¹, with the largest move of an atom taken as 0.1 Å, the first-order changes of length include −0.10 to +0.10 Å for Ti–O (1.95 to 1.96 Å long).", "For the three strongest lines by the unsettled areas, the sites with at least 15% of the kinetic energy are: O3 (55%) and O2 (43%) in the B2g line at 511 cm⁻¹; Ca2 (77%) in the Ag line at 231 cm⁻¹; O1 (33%), O2 (33%) and O3 (25%) in the Ag line at 292 cm⁻¹. An element's sites are numbered in the structure's order.", "With a least direct gap of only 2.57 eV in r²SCAN, the Raman strengths are rough, and in our test a gap of 1.2 eV gave ZnO the wrong strongest line. They grow fast as a gap narrows, so any error in the gap shows in them, and a laser of 2.33 eV that is near the real gap, or above it, gives other strengths, by resonance.", "An imaginary frequency means that in r²SCAN the crystal would distort along that vibration. Moving the atoms along the vibration at 118i cm⁻¹ would lower the space group to P2_1/m.", "An imaginary mode, B3u at 82i cm⁻¹, isn't Raman-active, and so isn't among the lines.", "Its harmonic spectrum, by frozen waves, has a mode of 118i cm⁻¹ at Γ, so the crystal may distort at 0 K, and all of this is for the undistorted structure.", "The remaining notes are on the crystal's structure and ground state.", "The crystal lies 12 meV per atom above another structure of this formula, a measured one (COD 1567488) in space group Pnma."]}, "run_times": {"this_property": ["r²SCAN DFPT Γ-point phonons, permittivity and Born charges with their ground state (20 atoms, 72 k-points, further k-points of its own for the field's response): 50 s on 16 vCPUs (AMD EPYC).", "r²SCAN DFPT Raman tensors and χ⁽²⁾ with their ground state (20 atoms, 75 k-points, 100-point k-mesh for the density and further k-points of its own for the field's response): 1.8 min on 16 vCPUs (AMD EPYC).", "Together these used 42 vCPU-minutes."]}}